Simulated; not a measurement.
{"material": "amorphous SiO₂/largely crystalline HfO₂ with an oxide layer of 75% Ga and 25% Sn", "family": "dipole layers between amorphous silica and largely crystalline hafnia", "design": {"dopant": "Ga", "codopant": "Sn", "share": 25}, "added_cations_1e14_per_cm2": {"Ga": 5.44, "Sn": 1.81}, "method": "Learned potentials made this structure. NEP89 quenched the two films, and PET-MAD relaxed them, and then, with every mass set to 25 u, melted the middle of the stack at 5000 K, held it at 3200 K for 4.5 ps, cooled it to 1400 K in 9 ps and then to 100 K, and relaxed it. r²SCAN at 500 eV (PAW, Γ point, dipole correction) then relaxed it for up to 12 steps, towards 0.12 eV/Å. Atoms tagged 0 stayed where the potentials put them, and those tagged 2 moved as one body. The undoped stacks' and crystalline oxides' values were calculated beforehand in the DFT code, with the same PAW files. A threshold shift is the vacuum step of a blank, which is the same stack with a layer of HfO₂, less this stack's.", "check_against_measurements": "This method missed its check: for six elements, differences between mean shifts were 0.32 V off, where 0.25 was allowed and predicting no change gives 0.44. That supports a large change's direction, and not its size. The other quantities are unchecked. No measured shift was compared for Ga. No measured shift was compared for Sn.", "limits": "There is no silicon channel, gate metal or fixed charge, and the layer was put at the interface by hand. The potentials have no explicit long-range electrostatics. PET-MAD's energies favour large dipoles more than r²SCAN's do, so it probably exaggerates differences between layers. The slab's free faces can set its gap. The melt's height is fixed by an assumed volume for each oxide, which the added thickness mostly repeats.", "note": "This is one small glass. Its step scatters from glass to glass by 0.6 to 1.2 V, depending on the layer, so only the mean of many is a prediction. A state's shares are as the DFT code divides it among the atoms, and another division would give other shares.", "zero_of_the_shifts": "The blank only adds HfO₂ to HfO₂, which should shift nothing, yet its vacuum step lies 0.26 ± 0.05 V from that of the stack with no layer, for an unknown cause. So the zero of these shifts is unsure by about that much, and those from the blank were mostly more negative than the measured ones.", "threshold_shift_of_all_cells_V": {"mean": 0.078, "standard_error": 0.067, "cells": 119, "mean_from_the_stack_with_no_layer": 0.344}, "r2SCAN": {"vacuum_step_hafnia_less_silica_eV": -1.999, "slab_gap_eV": 3.135, "highest_filled_state_shares": {"O": 0.94, "Si": 0.0, "Hf": 0.01, "Sn": 0.0, "Ga": 0.05}, "lowest_empty_state_shares": {"O": 0.57, "Si": 0.03, "Hf": 0.11, "Sn": 0.22, "Ga": 0.06}, "threshold_shift_V": 0.769, "largest_force_left_eV_per_angstrom": 0.093, "dopants": {"Ga": {"effective_coordination_number": 3.98, "oxygen_bond_angstrom": 1.865, "share_of_its_oxygens_on_Si": 0.36, "share_of_its_oxygens_on_Hf": 0.55}, "Sn": {"effective_coordination_number": 4.79, "oxygen_bond_angstrom": 2.004, "share_of_its_oxygens_on_Si": 0.4, "share_of_its_oxygens_on_Hf": 0.5}}, "Si_O_Si_bridges": 42, "oxygens_on_one_Si": 12, "O_O_bonds": 0}, "structure_from_the_learned_potentials": {"cell_angstrom": [10.5, 10.5, 29.0], "elements": "O Si O O Si Si O O O O O Si O Si O Si O O Si O O O O Si Si O Si O Si O Si O O O Si Si O O Si O O O Si O Si O Si Si Si O O O Si Si O O O Si O O O O O O O Si O O O O O O O O O Hf Hf O O O O O O O O Hf O O O O O O O Hf O O O O O O Hf Hf O O O O Hf O Hf Hf O O O Hf Hf O O O O Hf O O O Hf O Hf O O O Hf Hf Hf O Hf O Hf O Hf Hf Hf Hf O O Hf O O O Sn O O Ga O O Ga Ga Ga Sn O O Ga Ga O O O O", "tags": "100000110010011000101101101111001010101110010001001100001110001000001010212211122222122112221212211112211111122111121221112122222222221111221111111111111111111111111", "positions_angstrom": [[8.41, 9.341, 9.776], [5.124, 1.172, 6.369], [5.323, 3.706, 8.707], [8.865, 1.651, 6.072], [7.66, 2.62, 6.59], [10.136, 1.412, 7.042], [4.95, 4.088, 12.818], [3.364, 0.222, 10.654], [8.237, 4.099, 6.338], [4.528, 6.225, 8.713], [10.416, 8.04, 12.407], [8.641, 9.618, 8.198], [7.549, 8.554, 5.347], [0.942, 7.842, 11.137], [1.347, 1.118, 12.337], [0.167, 6.698, 8.733], [8.772, 8.165, 7.496], [3.753, 8.69, 9.174], [2.695, 9.808, 9.513], [9.89, 0.076, 7.92], [0.268, 4.176, 10.356], [6.165, 1.767, 13.008], [0.75, 8.021, 7.936], [9.169, 6.928, 12.559], [9.923, 2.905, 16.054], [2.434, 0.303, 8.232], [7.434, 8.507, 10.82], [8.082, 7.101, 11.378], [2.548, 1.465, 11.23], [3.63, 2.21, 12.1], [5.025, 7.752, 8.757], [9.002, 6.321, 5.528], [5.874, 2.209, 10.56], [10.246, 2.674, 8.07], [10.208, 1.478, 12.108], [6.013, 2.256, 8.903], [9.774, 0.205, 13.01], [3.163, 4.462, 7.309], [0.236, 2.73, 9.67], [3.286, 4.376, 10.089], [7.328, 9.423, 12.164], [3.552, 1.296, 5.988], [1.809, 5.321, 7.007], [2.347, 9.034, 14.204], [9.44, 5.14, 6.556], [1.423, 5.681, 8.56], [2.34, 0.419, 6.622], [0.057, 4.232, 13.408], [8.935, 7.883, 5.888], [7.305, 10.165, 7.474], [1.421, 9.183, 10.359], [9.905, 2.834, 12.888], [4.047, 4.688, 8.701], [1.264, 8.144, 6.387], [5.156, 1.198, 8.006], [0.493, 4.634, 6.287], [6.135, 8.074, 9.925], [5.2, 2.669, 12.047], [9.813, 1.657, 10.559], [9.471, 5.82, 8.034], [0.996, 1.225, 6.217], [10.416, 8.448, 5.484], [9.668, 5.422, 12.763], [2.024, 6.709, 6.141], [6.22, 2.295, 5.878], [6.49, 9.203, 6.426], [7.465, 2.416, 8.195], [5.609, 8.139, 7.281], [10.326, 7.116, 10.191], [2.268, 9.375, 6.1], [1.739, 2.13, 9.998], [5.518, 10.246, 5.691], [4.409, 5.085, 23.603], [5.288, 5.139, 20.091], [6.893, 10.333, 21.836], [8.368, 3.334, 23.222], [9.466, 6.8, 19.588], [5.616, 8.676, 19.999], [2.513, 8.176, 16.641], [1.644, 3.33, 21.837], [4.411, 8.582, 23.6], [6.89, 3.335, 21.84], [9.616, 3.342, 21.635], [4.412, 1.584, 23.6], [2.996, 3.163, 18.427], [5.778, 5.085, 22.13], [4.369, 10.336, 21.643], [8.505, 7.489, 13.957], [5.589, 1.462, 16.306], [1.644, 6.83, 21.839], [1.969, 1.578, 23.65], [9.663, 1.586, 23.589], [7.643, 0.03, 17.959], [0.53, 5.081, 22.122], [10.247, 10.258, 17.821], [7.223, 8.585, 23.651], [1.968, 5.078, 23.652], [5.355, 1.518, 19.742], [0.254, 1.594, 20.006], [3.059, 0.529, 17.839], [9.304, 0.131, 19.463], [0.533, 8.58, 22.119], [4.365, 6.836, 21.644], [7.865, 10.493, 14.978], [8.335, 8.533, 19.544], [6.023, 6.729, 18.154], [2.226, 2.298, 16.752], [3.075, 8.624, 19.567], [6.828, 8.612, 18.186], [0.534, 1.58, 22.119], [7.224, 1.583, 23.65], [0.319, 1.628, 15.566], [10.197, 4.116, 15.009], [6.994, 1.952, 17.615], [9.906, 3.406, 19.451], [1.969, 8.582, 23.65], [2.841, 6.196, 18.748], [6.892, 6.833, 21.84], [1.646, 10.331, 21.834], [1.662, 7.704, 18.389], [6.05, 3.691, 18.058], [5.052, 9.474, 17.678], [9.662, 5.086, 23.596], [4.564, 3.372, 19.463], [9.664, 8.582, 23.591], [8.369, 6.832, 23.223], [4.364, 3.339, 21.645], [9.616, 6.835, 21.634], [7.222, 5.083, 23.653], [3.114, 3.33, 23.229], [8.37, 10.332, 23.22], [5.781, 1.583, 22.128], [9.619, 10.334, 21.634], [3.116, 10.33, 23.226], [0.423, 8.32, 19.967], [9.361, 6.843, 15.845], [0.588, 6.551, 15.0], [4.46, 6.916, 19.558], [3.116, 6.83, 23.229], [5.782, 8.584, 22.128], [4.175, 10.256, 19.338], [5.035, 9.557, 14.773], [0.301, 5.141, 20.04], [3.621, 9.762, 16.107], [8.108, 5.444, 16.381], [2.596, 0.79, 15.329], [8.388, 2.532, 16.366], [6.054, 0.675, 14.564], [8.372, 2.037, 19.24], [3.566, 6.204, 14.407], [3.477, 4.475, 13.948], [0.229, 3.213, 17.482], [1.628, 4.348, 12.901], [8.511, 9.398, 13.603], [7.097, 5.223, 17.85], [9.006, 9.95, 16.476], [0.988, 10.478, 14.35], [2.951, 3.464, 15.43], [8.413, 5.039, 19.165], [2.204, 7.268, 14.774], [1.847, 4.958, 10.999], [10.344, 6.939, 17.754], [2.063, 6.742, 11.408], [8.123, 8.273, 16.688], [10.095, 9.248, 15.142]]}, "structure_after_r2SCAN": {"cell_angstrom": [10.5, 10.5, 29.0], "elements": "O Si O O Si Si O O O O O Si O Si O Si O O Si O O O O Si Si O Si O Si O Si O O O Si Si O O Si O O O Si O Si O Si Si Si O O O Si Si O O O Si O O O O O O O Si O O O O O O O O O Hf Hf O O O O O O O O Hf O O O O O O O Hf O O O O O O Hf Hf O O O O Hf O Hf Hf O O O Hf Hf O O O O Hf O O O Hf O Hf O O O Hf Hf Hf O Hf O Hf O Hf Hf Hf Hf O O Hf O O O Sn O O Ga O O Ga Ga Ga Sn O O Ga Ga O O O O", "tags": "100000110010011000101101101111001010101110010001001100001110001000001010212211122222122112221212211112211111122111121221112122222222221111221111111111111111111111111", "positions_angstrom": [[8.409, 9.372, 9.774], [5.124, 1.172, 6.369], [5.323, 3.706, 8.707], [8.865, 1.651, 6.072], [7.66, 2.62, 6.59], [10.136, 1.412, 7.042], [4.942, 4.207, 12.64], [3.387, 0.252, 10.636], [8.237, 4.099, 6.338], [4.528, 6.225, 8.713], [10.396, 8.113, 12.343], [8.641, 9.618, 8.198], [7.549, 8.554, 5.347], [0.951, 7.891, 11.105], [1.357, 1.175, 12.28], [0.167, 6.698, 8.733], [8.772, 8.165, 7.496], [3.753, 8.69, 9.174], [2.714, 9.825, 9.507], [9.89, 0.076, 7.92], [0.276, 4.209, 10.313], [6.258, 1.975, 12.996], [0.75, 8.021, 7.936], [9.168, 6.967, 12.452], [9.929, 2.939, 15.86], [2.434, 0.303, 8.232], [7.403, 8.553, 10.788], [8.062, 7.145, 11.299], [2.591, 1.513, 11.2], [3.684, 2.196, 12.119], [5.025, 7.752, 8.757], [9.002, 6.321, 5.528], [5.885, 2.202, 10.543], [10.246, 2.674, 8.07], [10.211, 1.535, 12.02], [6.013, 2.256, 8.903], [9.762, 0.252, 12.874], [3.163, 4.462, 7.309], [0.264, 2.764, 9.636], [3.295, 4.378, 10.086], [7.282, 9.473, 12.126], [3.552, 1.296, 5.988], [1.809, 5.321, 7.007], [2.344, 9.081, 13.972], [9.44, 5.14, 6.556], [1.423, 5.681, 8.56], [2.34, 0.419, 6.622], [0.08, 4.3, 13.28], [8.935, 7.883, 5.888], [7.305, 10.165, 7.474], [1.421, 9.232, 10.338], [9.918, 2.896, 12.782], [4.047, 4.688, 8.701], [1.264, 8.144, 6.387], [5.156, 1.198, 8.006], [0.493, 4.634, 6.287], [6.115, 8.109, 9.911], [5.226, 2.747, 11.99], [9.827, 1.685, 10.478], [9.471, 5.82, 8.034], [0.996, 1.225, 6.217], [10.416, 8.448, 5.484], [9.678, 5.467, 12.616], [2.024, 6.709, 6.141], [6.22, 2.295, 5.878], [6.49, 9.203, 6.426], [7.465, 2.416, 8.195], [5.609, 8.139, 7.281], [10.334, 7.128, 10.186], [2.268, 9.375, 6.1], [1.774, 2.176, 9.972], [5.518, 10.246, 5.691], [4.414, 5.186, 23.337], [5.331, 5.228, 19.83], [6.898, 10.434, 21.569], [8.373, 3.435, 22.956], [9.456, 6.903, 19.332], [5.635, 8.774, 19.741], [2.499, 8.235, 16.421], [1.648, 3.431, 21.57], [4.416, 8.683, 23.334], [6.895, 3.436, 21.574], [9.621, 3.443, 21.369], [4.416, 1.684, 23.334], [2.98, 3.197, 18.229], [5.783, 5.186, 21.864], [4.374, 10.437, 21.377], [8.49, 7.525, 13.84], [5.577, 1.463, 16.088], [1.648, 6.931, 21.573], [1.974, 1.679, 23.384], [9.668, 1.687, 23.322], [7.623, 0.118, 17.766], [0.535, 5.182, 21.856], [10.245, 10.374, 17.616], [7.228, 8.686, 23.385], [1.973, 5.179, 23.386], [5.356, 1.61, 19.467], [0.234, 1.697, 19.759], [3.055, 0.574, 17.602], [9.28, 0.252, 19.232], [0.538, 8.681, 21.853], [4.37, 6.937, 21.378], [7.879, 10.518, 14.836], [8.331, 8.622, 19.323], [6.047, 6.816, 17.892], [2.227, 2.341, 16.546], [3.099, 8.679, 19.317], [6.842, 8.703, 17.942], [0.538, 1.681, 21.853], [7.229, 1.684, 23.384], [0.327, 1.669, 15.364], [10.225, 4.182, 14.871], [6.969, 2.027, 17.376], [9.886, 3.513, 19.204], [1.974, 8.683, 23.384], [2.91, 6.219, 18.498], [6.897, 6.934, 21.574], [1.651, 10.432, 21.568], [1.703, 7.712, 18.17], [6.02, 3.775, 17.777], [5.046, 9.51, 17.429], [9.667, 5.187, 23.33], [4.564, 3.465, 19.205], [9.668, 8.683, 23.325], [8.374, 6.933, 22.957], [4.368, 3.44, 21.379], [9.621, 6.936, 21.368], [7.226, 5.184, 23.387], [3.119, 3.43, 22.963], [8.375, 10.433, 22.954], [5.786, 1.684, 21.862], [9.624, 10.435, 21.368], [3.121, 10.431, 22.96], [0.443, 8.379, 19.71], [9.407, 6.865, 15.66], [0.608, 6.579, 14.756], [4.502, 6.996, 19.296], [3.12, 6.931, 22.963], [5.786, 8.685, 21.862], [4.179, 10.329, 19.086], [5.031, 9.577, 14.525], [0.304, 5.245, 19.777], [3.631, 9.805, 15.878], [8.137, 5.479, 16.158], [2.614, 0.845, 15.11], [8.39, 2.573, 16.148], [6.079, 0.666, 14.355], [8.347, 2.151, 18.999], [3.605, 6.272, 14.289], [3.508, 4.555, 13.809], [0.23, 3.255, 17.278], [1.653, 4.393, 12.8], [8.557, 9.421, 13.481], [7.082, 5.293, 17.589], [9.034, 10.006, 16.288], [1.003, 10.528, 14.164], [2.975, 3.527, 15.268], [8.399, 5.137, 18.919], [2.213, 7.321, 14.561], [1.85, 5.015, 10.932], [10.382, 6.986, 17.524], [2.067, 6.792, 11.385], [8.183, 8.316, 16.518], [10.132, 9.29, 14.972]]}, "run_times": ["melt and quench of 2 cells with the learned potential PET-MAD, 64 runs (165 atoms): 4,170 to 7,216 s each on 4 vCPUs (AMD EPYC).", "r²SCAN relaxation, 128 runs (165 atoms): 129 to 1,462 s each on 16 vCPUs (AMD EPYC, Intel Xeon).", "HSE06 single point, 4 runs (165 atoms): 573 to 1,313 s each on 16 vCPUs (AMD EPYC, Intel Xeon)."]}